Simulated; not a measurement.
{"formula": "Ca2RhGa", "space_group": "P2_1/m", "property": "plasma frequency and Fermi velocity", "method": {"name": "r²SCAN", "program": "The DFT code and BoltzTraP2 26.3.1", "known_error": "In our tests on 28 metals, its plasma frequencies missed the measured ones by 13% in the median and were mostly too high, most of all in the magnets Fe and FeSn, at 1.7 and 2.6 times the measured."}, "notes": ["BoltzTraP2 interpolated the bands from 773 irreducible k-points. The sums over the Fermi surface are at 300 K, without spin–orbit coupling. The plasma frequency is Drude's, unscreened. All electrons are taken to have one mean free path λ, which isn't calculated. Correlations that make electrons heavier are left out."], "structure": {"cell": {"a": 5.868, "b": 4.176, "c": 8.408, "beta": 107.7}, "sites": [["Ca", "2e", 0.2024, 0.25, 0.4259], ["Ca", "2e", 0.7275, 0.25, 0.9312], ["Rh", "2e", 0.1671, 0.25, 0.7777], ["Ga", "2e", 0.6572, 0.25, 0.2779]], "relaxed_in": "r²SCAN", "starting_structure": "a calculated one from the Alexandria database"}, "values": {"plasma_frequency_eV": 3.53, "rms_fermi_velocity_1e5_m_per_s": 4.9, "resistivity_times_mean_free_path_1e-16_ohm_m2": 21.3, "lowest_plasma_frequency_eV": 2.04, "highest_plasma_frequency_eV": 4.53, "resistivity_times_mean_free_path_along_best_axis_1e-16_ohm_m2": 13.4, "resistivity_times_mean_free_path_along_worst_axis_1e-16_ohm_m2": 45.3}, "ground_state": {"method": "r²SCAN", "program": "dft", "energy_above_hull_meV_per_atom": 39, "magnetic_order": "none"}, "notes_on_the_results": {"notes": ["The plasma frequency is 4.53 eV along b, 3.56 at 2° from [101] and 2.04 at 19° from [10−1], with a root mean square of 3.53. On their own k-mesh, these sums have 0.49 states per eV and atom at the Fermi level.", "The resistivity times λ is 13.4 × 10⁻¹⁶ Ω m² along b, 22.4 at 5° from [101] and 45.3 at 16° from [10−1], with a harmonic mean of 21.3."]}, "run_times": {"this_property": ["r²SCAN single point with band energies, 5 runs (8 atoms, 240 k-points): from 12 s (bands at 112 k-points) to 22 s (bands at 320 k-points) on 16 vCPUs (AMD EPYC), summing to 83 s.", "BoltzTraP2, band interpolation and Boltzmann transport, 3 runs (8 atoms, 6 bands): from 3 s (112 irreducible k-points) to 5 s (773 irreducible k-points) on 4 vCPUs (AMD EPYC), summing to 12 s.", "Together these used 23 vCPU-minutes."]}}